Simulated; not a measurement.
{"formula": "Sr2BN2Cl", "space_group": "Pnma", "property": "Bader charges", "method": {"name": "r²SCAN, with Bader's analysis of the density", "program": "our DFT code", "known_error": "In our tests on over 100 crystals, our DFT code's and VASP's mean charges of an element differed by 0.01 e in the median, and by about 0.3 e at most, in perchlorates, where our DFT code's match a calculation with all the electrons."}, "notes": ["A Bader charge is not an oxidation state: in a salt it's usually smaller, and in an alloy it also counts how the atoms share the space.", "Our own script averages the atoms' charges, and gives any maximum of the density on a bond between two like atoms of a non-metal or metalloid to those atoms.", "The remaining notes are on the crystal's structure and ground state.", "The gap in r²SCAN is typically 20 to 30% too narrow, by our tests."], "structure": {"cell": {"a": 12.43, "b": 4.177, "c": 9.222}, "sites": [["Sr", "4c", 0.0876, 0.25, 0.1171], ["Sr", "4c", 0.1703, 0.25, 0.5596], ["B", "4c", 0.3338, 0.25, 0.3285], ["N", "4c", 0.2856, 0.25, 0.199], ["N", "4c", 0.3773, 0.25, 0.4624], ["Cl", "4c", 0.4376, 0.25, 0.8549]], "relaxed_in": "r²SCAN", "starting_structure": "a measured one from the Crystallography Open Database"}, "values": {"mean_charges_e": {"Sr": 1.58, "B": 2.11, "N": -2.21, "Cl": -0.85}, "mean_basin_volumes_Å3": {"Sr": 18.4, "B": 3.9, "N": 23.3, "Cl": 32.2}}, "ground_state": {"method": "r²SCAN", "program": "our DFT code", "energy_above_hull_meV_per_atom": 0, "magnetic_order": "none"}, "run_times": {"this_property": ["Our DFT code, r²SCAN single point with Bader charges (24 atoms, 84 k-points): 13 s on 16 vCPUs (AMD EPYC)."]}}